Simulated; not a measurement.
{"formula": "Cu2ScS3", "space_group": "C2/m", "property": "orbital make-up of the electronic states", "method": {"name": "r²SCAN, with Löwdin's projections of the states", "program": "our DFT code", "known_error": "In our tests on 61 crystals, our DFT code and VASP agreed within 0.05 eV on a centre and 1 point on a share nine times in ten, but another choice of orbitals often changes a share by 10 to 60% of itself, and typically moves a centre by 0.1 eV, or by 0.3 for an early metal's d and 0.7 for a metal's p."}, "notes": ["Our DFT code projects the states on free atoms' orbitals, made orthogonal by Löwdin's method, and our own script averages over energy, so counts and shares are approximate.", "A shell's centre is the mean energy of the middle 80% of its filled states, over all its element's atoms, and its marks are the means around their 10% and 90% points. Its count includes its share of the bonds, so a formally empty shell has one too.", "Energies are from the Fermi level, and states are counted down to −12 eV, or −17 for Sc 3d and S 3p. A shell may have gaps between its marks, so its centre is a mean and needn't be a level. Weight in a distant band can pull a mark far out, and the centre too.", "Densities of states are of both spins, and are converged to about 5%, except beside narrow peaks and in dips. Those at the Fermi level are averaged over about 0.1 eV, so beside a steep edge they take in its tail.", "The rest of the states lies in shells that aren't named, such as most elements' outer s, or in no orbital, as between the atoms. Most metals' empty p shells aren't projected on, so their neighbours' counts and shares take in part of that weight.", "The d shell of Sc is wide enough to take in part of the neighbours' states, so its weight in the filled states and at the Fermi level can be too high."], "values": {"filled_shells": {"Cu 3d": {"electrons_per_atom": 9.6, "centre_eV": -2.35, "lower_mark_eV": -4.0, "upper_mark_eV": -0.8}, "Sc 3d": {"electrons_per_atom": 1.7, "centre_eV": null, "lower_mark_eV": null, "upper_mark_eV": -0.6}, "S 3p": {"electrons_per_atom": 4.8, "centre_eV": -3.18, "lower_mark_eV": -5.2, "upper_mark_eV": -0.6}}, "states_at_the_fermi_level_per_eV_per_atom": 0.58, "mean_states_per_eV_per_atom_in_ranges_from_the_fermi_level": {"−1.5 to 0 eV": 0.94, "−0.3 to 0 eV": 0.77, "0 to 0.3 eV": 0.46, "0 to 1.5 eV": 0.11}, "shares_at_the_fermi_level_percent": {"S 3p": 55, "Cu 3d": 36, "Sc 3d": 5, "the rest": 3}, "states_at_the_fermi_level_per_eV_per_atom_of_its_element": {"Cu 3d": 0.63, "Sc 3d": 0.18, "S 3p": 0.64}}, "structure": {"cell": {"a": 18.622, "b": 3.682, "c": 6.506, "beta": 95.14}, "sites": [["Cu", "4i", 0.0412, 0, 0.1874], ["Cu", "4i", 0.2966, 0, 0.5554], ["Sc", "4i", 0.3446, 0, 0.9711], ["S", "4i", 0.0825, 0, 0.8567], ["S", "4i", 0.2431, 0, 0.2294], ["S", "4i", 0.4149, 0, 0.647]], "relaxed_in": "r²SCAN", "starting_structure": "a calculated one from the Alexandria database"}, "ground_state": {"method": "r²SCAN", "program": "our DFT code", "energy_above_hull_meV_per_atom": 91, "magnetic_order": "none"}, "notes_on_the_results": {"notes": ["Part of Sc 3d lies far down, among the s bands, which pull its lower mark down to −9.4 eV, and can pull its centre too, which comes out at −2.96 eV, so neither is given as a value.", "Within 1.5 eV of the Fermi level the density of states, per eV and atom and averaged over about 0.1 eV, is highest (1.34) at −1.35 eV. It stays above half of that from −2.88 to −0.08 eV, which reaches beyond those 1.5 eV. Unaveraged, it is under 0.002, as in a gap or a very light band, from about +0.53 to +1.68 eV."]}, "run_times": {"this_property": ["Our DFT code, r²SCAN single point with density of states (12 atoms, 600 k-points, 3,240-point k-mesh for the density of states): 2.9 min on 16 vCPUs (Intel Xeon)."]}}